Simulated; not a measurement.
{"formula": "BaZn2", "space_group": "C2/m", "property": "optical response and colour of a metal", "method": {"name": "r²SCAN", "program": "dft", "known_error": "In our tests on 21 metals, its reflectance near 633 nm missed the measured one by 4 percentage points in the median, but by 19 to 28 in copper, TiN and AuAl₂, and in an earlier test by 38 in VN."}, "notes": ["The spectrum is that of independent particles, without local fields or spin–orbit coupling. The free electrons' damping isn't calculated, but taken as 0.1 eV. The transitions between bands are smeared by 0.1 eV, and their lifetimes, which would smooth peaks and dips, are left out.", "A reflectance is a flat surface's at normal incidence, and the colour is that of its mirror reflection in daylight. They and ε are means over polarisations. The film is free-standing and has that mean ε, and the sunlight is AM1.5G. The sphere is far smaller than the wavelength, and a value for a range is a mean over photon energy. The dip is the lowest clear local minimum from 390 to 750 nm, and its place is only rough.", "The lowest plasmon is taken as the first energy at which ε₁ rises through zero with an ε₂ under 2, or under 5 if that zero is sharp. The strongest peak of energy loss can lie far higher. Over 8 eV ε₁ often grazes zero, so the plasmon can be many eV wide, and another zero could have counted. Its energy hasn't been tested against measurement."], "values": {"unscreened_plasma_energy_of_free_electrons_eV": 2.65, "least_unscreened_plasma_energy_over_polarisations_eV": 2.09, "polarisation_of_plasmon_and_onset": "in the direction in which the crystal conducts best", "lowest_plasmon_eV": 9.08, "interband_onset_eV": null, "reflectance_percent": {"450 nm": 48, "550 nm": 52, "633 nm": 58, "650 nm": 59}, "permittivity_at_633_nm": {"ε1": -6.3, "ε2": 15}, "dip_in_reflectance": {"wavelength_nm": 500, "reflectance_percent": 46}, "interband_ε2": {"0.5 eV": 54, "0.75 eV": 48, "1 eV": 34, "1.25 eV": 25, "1.5 eV": 21, "2 eV": 14, "3 eV": 9.3, "5 eV": 3.7}, "plasmonic_quality_−ε1/ε2_at_633_nm": 0.42, "colour_CIELAB": {"L*": 78, "a*": 5, "b*": 5, "C*": 7}, "sunlight_absorbed_by_an_opaque_piece_percent": 42, "daylight_through_a_10_nm_film_percent": 36, "width_of_hyperbolic_range_eV": 0.0, "absorption_of_a_small_sphere_in_water_um2_per_um3": {"400 to 700 nm": 23, "700 to 1350 nm": 6.1}, "mean_interband_ε2_from_800_to_2500_nm": 35}, "structure": {"cell": {"a": 12.304, "b": 4.489, "c": 7.689, "beta": 127.08}, "sites": [["Ba", "4i", 0.0599, 0, 0.3063], ["Zn", "4i", 0.2969, 0, 0.8887], ["Zn", "4i", 0.3104, 0, 0.2313]], "relaxed_in": "r²SCAN", "starting_structure": "a calculated one from the Alexandria database"}, "ground_state": {"method": "r²SCAN", "program": "dft", "energy_above_hull_meV_per_atom": 13, "magnetic_order": "none"}, "notes_on_the_results": {"notes": ["The free electrons' plasma energy is 2.65 eV (3.3 along b, 2.4 nearly perpendicular to the bc plane and 2.1 at 9° from c). The plasmon is given for light polarised in the direction in which the crystal conducts best. That polarisation's ε₁ first rises through zero at 0.45 eV, but with an ε₂ of 77 that is too damped to count as a plasmon. The lowest zero that is sharp, or has little loss, is the plasmon at 9.08 eV.", "For light polarised in the direction in which the crystal conducts best, the ε₂ of the transitions between bands is already over 1 at 0.3 eV, the lowest energy that is looked at, so no onset is given. A clear window, in which it stays under 1 just above the plasmon, is looked for only where the plasmon lies under 5 eV.", "At 633 nm, by axis, ε is −9.7 + 16i along b, −6.4 + 16i nearly perpendicular to the ab plane and −2.8 + 13i at 5° from a. Depending on the polarisation, the reflectance runs from 52 to 65%, a contrast of 12 points by the unrounded values.", "The absorption of a small sphere of it in water has no strong, clear peak between 0.5 and 5 eV, but rises to 151 μm² per μm³ by 5 eV. The sphere's plasmon needs ε₁ near −3.5 and a small ε₂.", "From 0.48 eV to 1.66 eV, ε₁ is negative for one polarisation and positive for another, and that is the widest of several such stretches. But to count as hyperbolic it has to be larger in size than ε₂ in both, and no such range is 0.05 eV wide. Within that stretch it comes nearest at 0.89 eV, where ε is −21 + 60i along b and 13 + 39i along c."]}, "run_times": {"this_property": ["r²SCAN single point with independent-particle optics (6 atoms, 360 k-points, 92 bands, k·p interpolation between the k-points): 2.3 min on 4 vCPUs (Intel Xeon)."]}}